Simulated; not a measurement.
{"formula": "BaAg4In2Al", "space_group": "R-3m", "property": "relaxed structure and formation energy", "method": {"name": "r²SCAN", "program": "dft", "known_error": "On alloys and other crystals with few anions or none in our tests, it missed measured formation enthalpies by 0.05 eV per atom and volumes by 1.5% on average. Its competing phases and elements may have used any of our builds. Put on one zero, their energies agreed within 0.13 meV per atom in nine of ten, but about one magnetic run in fifty ended in another state."}, "notes": ["A learned potential took the relaxation's first steps, and DFT finished it. No distortion of lower symmetry was looked for, except any that an order of spins or orbitals brings, so the crystal may be unstable against one.", "The hull is built from a list of measured and predicted phases of these elements, in the same method. Most of those were relaxed by a learned potential and then loosely by DFT, which in a few left the potential's cell as it was.", "In our tests the cohesive energies of 22 transition metals missed by 0.4 eV per atom on average, and a compound carries its elements' errors in proportion.", "The states at the Fermi level are averaged over about 0.1 eV.", "A label such as Ag1 counts that element's sites, in the structure's order.", "The formation energy is relative to bcc Ba, fcc Ag, tetragonal In and fcc Al.", "Our list of phases has no other structure of this formula, so none was compared."], "structure": {"cell": {"a": 4.682, "c": 29.699}, "sites": [["Ba", "3a", 0, 0, 0], ["Ag", "6c", 0, 0, 0.1424], ["Ag", "6c", 0, 0, 0.4119], ["In", "6c", 0, 0, 0.2435], ["Al", "3b", 0, 0, 0.5]], "relaxed_in": "r²SCAN", "before_relaxation": {"source": "a calculated one from the Alexandria database", "space_group": "R-3m", "cell": {"a": 4.732, "c": 29.821}, "sites": [["Ba", "3a", 0, 0, 0], ["Ag", "6c", 0, 0, 0.142], ["Ag", "6c", 0, 0, 0.411], ["In", "6c", 0, 0, 0.2447], ["Al", "3b", 0, 0, 0.5]]}}, "values": {"formation_energy_eV_per_atom": -0.165, "energy_above_hull_meV_per_atom": 120, "cohesive_energy_eV_per_atom": 2.9, "band_gap_eV": 0.0, "states_at_fermi_level_per_eV_per_atom": 0.34, "unenhanced_sommerfeld_coefficient_mJ_per_K2_per_mol_of_atoms": 0.79, "density_g_per_cm3": 7.29, "volume_Å3_per_atom": 23.49, "magnetic_order": "none", "dimensions_of_bonding": 3, "is_polar": false, "nearest_neighbours_Å": {"Ag–Al": 2.62, "Ag–In": 2.72, "Ba–Ag": 3.57}, "neighbours": {"Ba": "6 Ag at 3.57 Å and 6 In at 3.80 Å", "Ag1": "3 Al at 2.80 Å, 4 In (1 at 3.00 and 3 at 3.12 Å) and 6 Ag (3 at 3.06 and 3 at 3.30 Å)", "Ag2": "1 Al at 2.62 Å, 3 In at 2.72 Å, 3 Ag at 3.30 Å and 3 Ba at 3.57 Å", "In": "7 Ag (3 at 2.72, 1 at 3.00 and 3 at 3.12 Å), 3 Al at 3.54 Å and 3 Ba at 3.80 Å", "Al": "8 Ag (2 at 2.62 and 6 at 2.80 Å) [cube]"}, "lowest_mixture_of_other_formulas": [{"formula": "Ag4Al", "space_group": "P2_13", "share_of_atoms": 0.625, "formation_energy_eV_per_atom": -0.062, "structure_is_by_analogy": true}, {"formula": "BaIn2", "space_group": "Imma", "share_of_atoms": 0.375, "formation_energy_eV_per_atom": -0.655, "structure_is_from": "the Materials Project"}], "energy_above_that_mixture_meV_per_atom": 120}, "notes_on_the_results": {"notes": ["No lower state came from starting with parallel spins."]}, "run_times": {"relaxation_and_ground_state": ["The learned potential PET-MAD, first guess at the structure, which DFT may not use (8 atoms): 10 s on 4 vCPUs (AMD EPYC).", "r²SCAN single point, 5 runs (8 atoms): from 13 s (242 k-points, spin-polarised, light settings) to 28 s (578 k-points) on 4 vCPUs (Intel Xeon), summing to 94 s.", "r²SCAN relaxation (8 atoms, 256 k-points, 6 steps): 5 s on 16 vCPUs (AMD EPYC).", "r²SCAN single point with band energies (8 atoms, 338 k-points, bands at 150 k-points): 12 s on 16 vCPUs (Intel Xeon).", "Together these used 11 vCPU-minutes."]}}